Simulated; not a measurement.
{"formula": "Sr2In4Ga3Al", "space_group": "P-4m2", "property": "electric field gradients and quadrupole couplings", "method": {"name": "r²SCAN", "program": "dft", "known_error": "In our tests on 74 crystals, 83 quadrupole couplings of various elements lay typically 10% from the measured ones, and within 25% four times in five, though small ones can be far off."}, "notes": ["The gradients are for atoms at rest. Vzz is the tensor's principal value of largest size. A coupling is the size of eQVzz/h, for the isotope's tabulated quadrupole moment Q (Stone, IAEA, INDC(NDS)-0833, 2021). A site's number counts its element's sites in the structure's order.", "Spin–orbit coupling is left out, which can move the gradients at and beside In. In our tests it moved some heavy elements' by next to nothing, and Bi's in Bi₂Se₃ by over half."], "structure": {"cell": {"a": 4.677, "c": 11.463}, "sites": [["Sr", "2g", 0, 0.5, 0.252], ["In", "1a", 0, 0, 0], ["In", "1b", 0.5, 0.5, 0], ["In", "2g", 0, 0.5, 0.6326], ["Ga", "1c", 0.5, 0.5, 0.5], ["Ga", "2g", 0, 0.5, 0.8636], ["Al", "1d", 0, 0, 0.5]], "relaxed_in": "r²SCAN", "starting_structure": "a calculated one from the Alexandria database"}, "values": {"sites": {"Sr": {"Vzz_1e21_V_per_m2": 1.6, "asymmetry": 0.28, "isotope": "87Sr", "quadrupole_coupling_size_MHz": 11.8, "highest_NQR_line_MHz": 1.96}, "In1": {"Vzz_1e21_V_per_m2": -9.31, "asymmetry": 0.0, "isotope": "115In", "quadrupole_coupling_size_MHz": 174, "highest_NQR_line_MHz": 29.0}, "In2": {"Vzz_1e21_V_per_m2": -8.85, "asymmetry": 0.0, "isotope": "115In", "quadrupole_coupling_size_MHz": 165, "highest_NQR_line_MHz": 27.5}, "In3": {"Vzz_1e21_V_per_m2": 4.98, "asymmetry": 0.13, "isotope": "115In", "quadrupole_coupling_size_MHz": 92.9, "highest_NQR_line_MHz": 15.5}, "Ga1": {"Vzz_1e21_V_per_m2": -5.74, "asymmetry": 0.0, "isotope": "69Ga", "quadrupole_coupling_size_MHz": 23.7, "highest_NQR_line_MHz": 11.9}, "Ga2": {"Vzz_1e21_V_per_m2": -1.98, "asymmetry": 0.13, "isotope": "69Ga", "quadrupole_coupling_size_MHz": 8.2, "highest_NQR_line_MHz": 4.11}, "Al": {"Vzz_1e21_V_per_m2": -1.83, "asymmetry": 0.0, "Vzz_axis": "along c", "isotope": "27Al", "quadrupole_coupling_size_MHz": 6.47, "highest_NQR_line_MHz": 1.94}}}, "ground_state": {"method": "r²SCAN", "program": "dft", "energy_above_hull_meV_per_atom": 46, "magnetic_order": "none"}, "notes_on_the_results": {"notes": ["By Löwdin's projections, Al's p orbital along the axis of Vzz holds 0.77 electrons, and the two across it 0.61 each on average. These counts move charge from anions to cations, so they compare only between sites with like neighbours, and to about 0.03 electron. In our tests an imbalance of under 0.2 electron followed the gradient poorly.", "At Sr, In1, In2, In3, Ga1 and Ga2, a coarser mesh of k-points may change the gradient by up to a quarter, or by 0.04 × 10²¹ V/m² where it is small."]}, "run_times": {"this_property": ["r²SCAN single point with electric field gradients, 2 runs (10 atoms): 17 s (768 k-points) and 26 s (1,620 k-points) on 16 vCPUs (AMD EPYC).", "r²SCAN single point (10 atoms, 384 k-points): 39 s on 4 vCPUs (AMD EPYC).", "Together these used 14 vCPU-minutes."]}}